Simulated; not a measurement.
{"series": "Hf0.5Zr0.5O2 with 2 X on cation sites and 1 anion vacancy, in a cell of 32 formula units, as a (001) film at +1% strain", "what_changes": "the element X", "about": "These values are gathered from the members' own records, and the series may have further members that aren't given here. A pair of members is compared in the methods that have both. The methods disagree on it if two put it in opposite orders, each by more than any stated margin, and it's otherwise too close to tell if one is within that margin. Signs are counted likewise. A percentage is null where the mean size is within the margin. Agreement between methods doesn't show that they're right.", "quantities": [{"quantity": "the monoclinic (P2₁/c) phase's energy over that of the polar phase in the film's named orientation, in meV per formula unit"}, {"quantity": "the tetragonal (P4₂/nmc) phase's energy over that of the polar phase in the film's named orientation, in meV per formula unit"}, {"quantity": "the best-oriented polar phase's energy over that of the polar phase in the film's named orientation, in meV per formula unit"}, {"quantity": "the polar phase's gap, in eV", "methods_and_checks": ["DFT, from structures that the learned potential PET-MAD proposed. Each semilocal functional has its own relaxations, and any other method is a single point on those of r²SCAN+rVV10. A film is a bulk cell, strained from its own composition's stress-free polar phase. The gap counts a defect's level. The nearest checks against measurements follow. The HSE06 gap, against a film of Hf0.5Zr0.5O2: 6% too high on 1 value (mark 10%). This met our marks."], "agreement": {"margin": 0.03, "all methods": {"on_each_pair's_order": {"agree": 11, "disagree": 1, "too_close_to_tell": 3}}, "r²SCAN against r²SCAN+rVV10": {"on_each_pair's_order": {"agree": 11, "disagree": 0, "too_close_to_tell": 4}, "mean_difference": 0.0567, "mean_absolute_difference_as_percent_of_the_mean_size": 1.5}, "PBEsol against r²SCAN+rVV10": {"on_each_pair's_order": {"agree": 12, "disagree": 0, "too_close_to_tell": 3}, "mean_difference": -0.412, "mean_absolute_difference_as_percent_of_the_mean_size": 10.6}, "LDA against r²SCAN+rVV10": {"on_each_pair's_order": {"agree": 12, "disagree": 0, "too_close_to_tell": 3}, "mean_difference": -0.437, "mean_absolute_difference_as_percent_of_the_mean_size": 11.3}, "HSE06 against r²SCAN+rVV10": {"on_each_pair's_order": {"agree": 12, "disagree": 1, "too_close_to_tell": 2}, "mean_difference": 1.11, "mean_absolute_difference_as_percent_of_the_mean_size": 28.8}}}, {"quantity": "the barrier to uniform reversal by the tetragonal structure, in meV per formula unit"}, {"quantity": "the barrier to uniform reversal across the cation planes, in meV per formula unit"}, {"quantity": "the barrier on the lowest free path found, in meV per formula unit"}, {"quantity": "the polarisation that reverses by the tetragonal structure, in μC/cm²", "methods_and_checks": ["DFT, from structures that the learned potential PET-MAD proposed. Each semilocal functional has its own relaxations, and any other method is a single point on those of r²SCAN+rVV10. A film is a bulk cell, strained from its own composition's stress-free polar phase. The nearest checks against measurements follow, for r²SCAN+rVV10. The polarisation by the tetragonal route, against spontaneous ones inferred from Y-doped HfO2 films: 12% off on 3 values (mark 20%). This met our marks. That polarisation, against √3 times the remanent one of (111) HfO2 films with Ce, Y or Zr: 2.1 times as large on 5 values (mark 20%); the changes are 46% off; 2 of 2 go the right way. This missed our marks. A remanent value counts only the part of a film that is polar and switches."], "agreement": {"margin": 0.3, "all methods": {"on_each_pair's_order": {"agree": 14, "disagree": 0, "too_close_to_tell": 1}}, "r²SCAN against r²SCAN+rVV10": {"on_each_pair's_order": {"agree": 14, "disagree": 0, "too_close_to_tell": 1}, "mean_difference": -2.32, "mean_absolute_difference_as_percent_of_the_mean_size": 5.3}, "PBEsol against r²SCAN+rVV10": {"on_each_pair's_order": {"agree": 14, "disagree": 0, "too_close_to_tell": 1}, "mean_difference": 0.917, "mean_absolute_difference_as_percent_of_the_mean_size": 2.1}, "LDA against r²SCAN+rVV10": {"on_each_pair's_order": {"agree": 14, "disagree": 0, "too_close_to_tell": 1}, "mean_difference": 3.57, "mean_absolute_difference_as_percent_of_the_mean_size": 8.2}}}, {"quantity": "the polarisation that reverses across the cation planes, in μC/cm²", "methods_and_checks": ["DFT, from structures that the learned potential PET-MAD proposed. Each semilocal functional has its own relaxations, and any other method is a single point on those of r²SCAN+rVV10. A film is a bulk cell, strained from its own composition's stress-free polar phase. The nearest checks against measurements follow, for r²SCAN+rVV10. The polarisation by the tetragonal route, against spontaneous ones inferred from Y-doped HfO2 films: 12% off on 3 values (mark 20%). This met our marks. That polarisation, against √3 times the remanent one of (111) HfO2 films with Ce, Y or Zr: 2.1 times as large on 5 values (mark 20%); the changes are 46% off; 2 of 2 go the right way. This missed our marks. A remanent value counts only the part of a film that is polar and switches."], "agreement": {"margin": 0.3, "all methods": {"on_each_pair's_order": {"agree": 11, "disagree": 0, "too_close_to_tell": 4}}, "r²SCAN against r²SCAN+rVV10": {"on_each_pair's_order": {"agree": 12, "disagree": 0, "too_close_to_tell": 3}, "mean_difference": 1.72, "mean_absolute_difference_as_percent_of_the_mean_size": 2.5}, "PBEsol against r²SCAN+rVV10": {"on_each_pair's_order": {"agree": 11, "disagree": 0, "too_close_to_tell": 4}, "mean_difference": -0.5, "mean_absolute_difference_as_percent_of_the_mean_size": 0.8}, "LDA against r²SCAN+rVV10": {"on_each_pair's_order": {"agree": 13, "disagree": 0, "too_close_to_tell": 2}, "mean_difference": -1.3, "mean_absolute_difference_as_percent_of_the_mean_size": 1.9}}}]}